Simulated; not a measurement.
{"formula": "ZrNbO4F", "space_group": "P222_1", "property": "dielectric response", "method": {"name": "r²SCAN perturbation theory, at 0 K", "program": "dft", "known_error": "In our tests against measurements, in r²SCAN, electronic permittivities under 5, in transition metals' compounds, were typically 10% off (4 crystals), and static ones from 20 to 40 were 16% off (20, mostly measured at room temperature)."}, "notes": ["The indices and the reflectance, at normal incidence, hold well below the gap and above the vibrations, and the polarisability is by Clausius and Mossotti's relation. A single permittivity is a mean over directions, and the single index and the reflectance follow from the mean electronic permittivity. The principal indices are listed lowest first, and the birefringence is their spread.", "Tensors have x along a and y in the plane of a and b, and a Born tensor is that of the atom at its site's listed position, with a row for each direction of the field. An element's sites are numbered in the structure's order.", "The listed frequencies are harmonic, at Γ and transverse, with each degenerate set given once. Stability away from Γ wasn't calculated.", "The static permittivity is for a cell that keeps its shape, so it leaves out any part from a piezoelectric strain.", "The remaining notes are on the crystal's structure and ground state.", "In a wide-gap oxide of Ti, V, Nb, Ta, Mo or W, the gap in r²SCAN is typically 0 to 15% below the measured edge of absorption, by our tests."], "caution": "Some of these results are doubtful; see the notes after them.", "values": {"static_permittivity": 26.1, "electronic_permittivity": 4.27, "ionic_permittivity": 21.9, "refractive_index": 2.07, "principal_refractive_indices": [1.911, 2.079, 2.199], "birefringence": 0.289, "reflectance_below_the_gap": 0.121, "electronic_polarisability_Å3_per_formula_unit": 11.6, "static_permittivity_tensor": [[8.95, 0, 0], [0, 37.1, 0], [0, 0, 32.4]], "electronic_permittivity_tensor": [[3.65, 0, 0], [0, 4.84, 0], [0, 0, 4.32]], "born_charges_e": [{"site": "Zr", "mean": 5.53, "tensor": [[4.5, 0, 0.12], [0, 6.38, 0], [0.14, 0, 5.72]]}, {"site": "Nb", "mean": 6.44, "tensor": [[5.68, 0, 0], [0, 7.37, 0.77], [0, 0.45, 6.27]]}, {"site": "O1", "mean": -2.04, "tensor": [[-4.17, 0, 0], [0, -1.01, -0.08], [0, 0, -0.95]]}, {"site": "O2", "mean": -2.88, "tensor": [[-1.08, 0, -0.53], [0, -3.12, 0], [-0.89, 0, -4.45]]}, {"site": "O3", "mean": -2.78, "tensor": [[-0.99, 0.28, 0.07], [0.47, -4.41, -0.71], [0.12, -1.26, -2.92]]}, {"site": "F", "mean": -1.5, "tensor": [[-2.96, 0, 0.03], [0, -0.79, 0], [0.03, 0, -0.74]]}], "infrared_active_frequencies_cm-1": [98, 105, 115, 148, 153, 158, 158, 176, 211, 224, 225, 234, 247, 258, 260, 281, 291, 305, 325, 356, 389, 400, 420, 465, 469, 478, 642, 677, 710, 784, 894], "permittivity_that_each_adds": [1.23, 3.23, 0.17, 0.01, 0.64, 0.16, 0.31, 5.89, 0.0, 1.14, 1.39, 0.99, 0.0, 1.15, 0.01, 0.17, 0.07, 0.01, 0.8, 0.07, 1.09, 0.05, 0.74, 0.03, 0.34, 1.4, 0.0, 0.14, 0.24, 0.39, 0.0], "other_optical_frequencies_cm-1": [130, 167, 218, 300, 391, 504, 772, 813], "highest_polar_longitudinal_frequency_cm-1": 930}, "structure": {"cell": {"a": 4.147, "b": 6.215, "c": 7.241}, "sites": [["Zr", "2c", 0, 0.4548, 0.25], ["Nb", "2a", 0.9051, 0, 0], ["O", "2a", 0.4809, 0, 0], ["O", "2c", 0, 0.1103, 0.25], ["O", "4e", 0.0151, 0.3097, 0.5554], ["F", "2d", 0.5, 0.4361, 0.25]], "relaxed_in": "r²SCAN", "starting_structure": "a calculated one, made by putting other elements into a structure from the Materials Project or the Crystallography Open Database and relaxing it with the learned potential PET-OMat"}, "ground_state": {"method": "r²SCAN", "program": "dft", "energy_above_hull_meV_per_atom": 37, "magnetic_order": "none"}, "notes_on_the_results": {"notes": ["The k-mesh may be coarse for the vibrations. It wasn't refined further, since a small error in their forces would change the static permittivity by under 4%.", "Of the 21.9 that the ions add to the mean permittivity, 5.89 comes from the vibration at 176 cm⁻¹ (kinetic energy 49% F, 33% O and 11% Zr) and 3.23 from that at 105 cm⁻¹ (34% O, 30% Zr, 22% F and 14% Nb). The lowest vibration that adds 0.1 or more is at 98 cm⁻¹ (56% Zr, 22% O, 11% F and 11% Nb), and adds 1.23. The polar vibrations' mean frequency, weighted by what each adds and taken over inverse squares, is 167 cm⁻¹.", "The lowest optical vibration's kinetic energy is 56% Zr, 22% O, 11% F and 11% Nb, and the highest one's 99% O."]}, "run_times": {"this_property": ["r²SCAN DFPT Γ-point phonons, permittivity and Born charges with their ground state (14 atoms, 48 k-points, further k-points of its own for the field's response): 77 s on 4 vCPUs (Intel Xeon 6975P-C)."]}}